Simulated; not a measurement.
{"formula": "NiSeO3", "space_group": "Pnma", "property": "effective masses", "method": {"name": "r²SCAN+U without spin–orbit coupling or phonons, as the bare bands' conductivity masses, averaged over each edge's carriers at 300 K", "program": "The DFT code and BoltzTraP2 26.3.1"}, "notes": ["A carrier's mass is the harmonic mean over directions.", "The distance to the next band is the least at one k-point, among the states within 0.1 eV of the edge.", "The moments are held in their order, which a real crystal may have lost at 300 K. Another order, even of nearly the same energy, can halve or double a heavy mass.", "These masses can depend strongly on the U, and with the same U two codes differed by a quarter in one of our tests. Real carriers in such a crystal may hop as small polarons, which are left out.", "Coordinates of k are in the reciprocal axes of the conventional cell.", "The remaining notes are on the crystal's structure and ground state.", "A real form can lie above another if it is made at high pressure or temperature. DFT can also misrank two forms, as r²SCAN puts rutile above anatase, and hcp Co above bcc.", "In our tests on oxides of divalent Mn or Ni, the gap in r²SCAN with a U was mostly too narrow, by up to 1.8 eV.", "r²SCAN+U can choose the wrong magnetic order, or give one to a crystal that really has none."], "caution": "Some of these results are doubtful; see the notes after them.", "values": {"electron_mass_mₑ": 4.0, "electron_masses_by_direction_mₑ": {"along b": 3.2, "along c": 4.3, "along a": 4.7}, "electron_density_of_states_mass_mₑ": 6.0, "effective_density_of_conduction_states_at_300_K_per_cm3": 3.7e+20, "conduction_bottom_at": "zone-boundary point k = (0, 0.5, 0.5)", "distance_to_the_next_conduction_band_of_its_spin_eV": 0.0, "hole_mass_mₑ": 3.3, "hole_masses_by_direction_mₑ": {"along a": 2.3, "along c": 3.2, "along b": 6.8}, "hole_density_of_states_mass_mₑ": 5.1, "effective_density_of_valence_states_at_300_K_per_cm3": 2.9e+20, "valence_top_at": "near k = (0, 0.25, 0.06)", "distance_to_the_next_valence_band_of_its_spin_eV": 0.0}, "structure": {"cell": {"a": 5.903, "b": 7.548, "c": 4.949}, "sites": [["Ni", "4a", 0, 0, 0], ["Se", "4c", 0.0212, 0.25, 0.4805], ["O", "4c", 0.0719, 0.25, 0.8237], ["O", "8d", 0.183, 0.0753, 0.361]], "relaxed_in": "r²SCAN+U (U = 2.4 eV on Ni)", "starting_structure": "a calculated one from the Materials Project"}, "ground_state": {"method": "r²SCAN+U", "program": "dft", "energy_above_hull_meV_per_atom": 17, "magnetic_order": "antiferromagnetic"}, "notes_on_the_results": {"notes": ["The remaining notes are on the crystal's structure and ground state.", "The crystal lies 17 meV per atom above another structure of this formula, one from the Materials Project in space group C2/c."], "on_the_method": {"known_error": "We have no test on magnets or on bands as narrow as its electrons' and holes', whose masses depend strongly on the functional and the U, and whose real carriers often hop as small polarons."}}, "run_times": {"this_property": ["r²SCAN+U single point with band energies, 7 runs (20 atoms, 180 k-points, spin-polarised): from 18 s (bands at 32 k-points) to 48 s (bands at 320 k-points) on 16 vCPUs (AMD EPYC), summing to 4.0 min.", "BoltzTraP2, band interpolation and Boltzmann transport (20 atoms, 14 bands, 632 irreducible k-points): 49 s on 4 vCPUs (AMD EPYC).", "Together these used 67 vCPU-minutes."]}}